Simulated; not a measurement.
{"material": "amorphous SiO₂/largely crystalline HfO₂ with an oxide layer of 75% Li and 25% Al", "family": "dipole layers between amorphous silica and largely crystalline hafnia", "design": {"dopant": "Al", "codopant": "Li", "share": 75}, "added_cations_1e14_per_cm2": {"Al": 1.81, "Li": 5.44}, "method": "Learned potentials made this structure. NEP89 quenched the two films, and PET-MAD relaxed them, and then, with every mass set to 25 u, melted the middle of the stack at 5000 K, held it at 3200 K for 4.5 ps, cooled it to 1400 K in 9 ps and then to 100 K, and relaxed it. r²SCAN at 500 eV (PAW, Γ point, dipole correction) then relaxed it for up to 12 steps, towards 0.12 eV/Å. Atoms tagged 0 stayed where the potentials put them, and those tagged 2 moved as one body. The undoped stacks' and crystalline oxides' values were calculated beforehand in the DFT code, with the same PAW files. A threshold shift is the vacuum step of a blank, which is the same stack with a layer of HfO₂, less this stack's.", "check_against_measurements": "This method missed its check: for six elements, differences between mean shifts were 0.32 V off, where 0.25 was allowed and predicting no change gives 0.44. That supports a large change's direction, and not its size. The other quantities are unchecked. Measured with Al alone, in other stacks: +40 mV for each 10¹⁴/cm² (Suarez-Segovia et al., IEEE Electron Device Letters), and +0.12 V for 0.56 nm of its oxide (Zheng et al., IEEE Transactions on Electron Devices, 2022). No measured shift was compared for Li.", "limits": "There is no silicon channel, gate metal or fixed charge, and the layer was put at the interface by hand. The potentials have no explicit long-range electrostatics. PET-MAD's energies favour large dipoles more than r²SCAN's do, so it probably exaggerates differences between layers. The slab's free faces can set its gap. The melt's height is fixed by an assumed volume for each oxide, which the added thickness mostly repeats.", "note": "This is one small glass. Its step scatters from glass to glass by 0.6 to 1.2 V, depending on the layer, so only the mean of many is a prediction. A state's shares are as the DFT code divides it among the atoms, and another division would give other shares.", "zero_of_the_shifts": "The blank only adds HfO₂ to HfO₂, which should shift nothing, yet its vacuum step lies 0.26 ± 0.05 V from that of the stack with no layer, for an unknown cause. So the zero of these shifts is unsure by about that much, and those from the blank were mostly more negative than the measured ones.", "threshold_shift_of_all_cells_V": {"mean": -0.633, "standard_error": 0.081, "cells": 126, "mean_from_the_stack_with_no_layer": -0.372}, "r2SCAN": {"vacuum_step_hafnia_less_silica_eV": -0.724, "slab_gap_eV": 3.921, "highest_filled_state_shares": {"Si": 0.01, "O": 0.94, "Hf": 0.05, "Li": 0.01, "Al": 0.0}, "lowest_empty_state_shares": {"Si": 0.0, "O": 0.48, "Hf": 0.51, "Li": 0.0, "Al": 0.0}, "threshold_shift_V": -0.902, "largest_force_left_eV_per_angstrom": 0.067, "dopants": {"Al": {"effective_coordination_number": 3.87, "oxygen_bond_angstrom": 1.772, "share_of_its_oxygens_on_Si": 0.38, "share_of_its_oxygens_on_Hf": 0.62}, "Li": {"effective_coordination_number": 2.74, "oxygen_bond_angstrom": 1.926, "share_of_its_oxygens_on_Si": 0.65, "share_of_its_oxygens_on_Hf": 0.47}}, "Si_O_Si_bridges": 44, "oxygens_on_one_Si": 9, "O_O_bonds": 0}, "structure_from_the_learned_potentials": {"cell_angstrom": [10.5, 10.5, 28.0], "elements": "Si Si O O Si O O Si O Si Si Si O O O O Si Si O O O O Si O O O O O Si O Si O O O O O Si O Si O Si O O O O O O O O O Si O Si Si Si Si O Si O O O O O Si Si O O O O O O Si O O O O O O Hf O O O O O Hf O O Hf O Hf O O Hf O O O Hf Hf O Hf Hf O O Hf O O O O Hf Hf O Hf Hf Hf O O O O Hf O O O O O O O Hf O Hf Hf O O Hf O O O O Hf Hf Hf O Hf O O O O Li Li Li Li Li O O Li Al O Al O", "tags": "10011110111001011101001010100101101010011100011111101000111000010011101011221221211222222111112112122221121222212121111222111111212221212121112211111111111111", "positions_angstrom": [[7.065, 4.362, 12.61], [10.06, 7.42, 6.446], [2.42, 7.739, 7.585], [3.697, 7.823, 9.782], [9.091, 9.916, 13.834], [0.748, 3.463, 9.636], [5.421, 4.535, 12.582], [6.4, 3.985, 6.993], [5.702, 9.212, 10.208], [2.379, 1.764, 12.039], [6.853, 1.247, 12.585], [7.18, 6.887, 6.14], [9.618, 8.591, 7.498], [4.346, 9.468, 14.373], [2.889, 2.609, 8.509], [0.682, 9.512, 10.241], [10.471, 3.137, 11.026], [7.241, 5.268, 9.595], [6.654, 5.325, 6.05], [10.09, 4.612, 11.602], [2.307, 5.9, 5.789], [6.117, 7.909, 5.409], [4.07, 4.368, 11.694], [0.992, 3.598, 6.983], [3.513, 2.886, 12.01], [8.722, 7.001, 5.58], [10.099, 7.353, 11.529], [6.251, 1.048, 8.556], [8.091, 9.01, 7.863], [3.04, 5.453, 12.281], [3.432, 8.661, 8.435], [2.292, 0.964, 10.637], [3.476, 6.9, 14.501], [0.709, 1.144, 8.43], [7.11, 4.166, 10.785], [4.889, 4.062, 7.562], [9.264, 5.98, 11.328], [2.571, 5.163, 8.263], [4.986, 8.916, 6.034], [4.917, 7.452, 12.014], [1.589, 0.15, 9.438], [10.263, 9.748, 12.642], [0.806, 8.001, 5.542], [0.138, 6.085, 7.207], [6.625, 2.439, 6.412], [7.873, 0.032, 12.912], [6.685, 1.046, 10.955], [7.323, 4.588, 14.277], [9.361, 2.04, 10.758], [8.684, 6.002, 9.798], [5.182, 7.661, 10.464], [2.778, 10.134, 8.428], [0.589, 8.644, 11.707], [1.266, 2.675, 8.318], [3.678, 4.028, 8.629], [6.469, 0.862, 6.932], [4.28, 4.367, 10.083], [4.145, 0.526, 14.121], [2.787, 0.758, 13.218], [7.447, 4.266, 8.192], [7.717, 10.283, 6.876], [4.834, 8.659, 7.641], [3.55, 8.438, 5.348], [6.579, 10.465, 9.774], [1.484, 5.181, 7.037], [7.299, 7.582, 7.626], [0.921, 2.486, 12.248], [7.994, 9.704, 9.354], [9.575, 9.339, 17.136], [5.354, 0.035, 6.007], [6.097, 6.466, 9.769], [2.321, 7.546, 5.97], [4.405, 9.362, 17.284], [7.575, 2.562, 16.854], [3.715, 4.352, 22.601], [6.16, 7.847, 22.649], [1.954, 0.824, 19.049], [6.48, 6.095, 20.837], [7.597, 0.847, 21.117], [1.569, 6.289, 17.138], [3.759, 6.092, 20.641], [7.088, 9.805, 16.872], [4.908, 4.106, 18.051], [9.014, 9.594, 20.64], [7.597, 4.346, 21.123], [8.968, 7.847, 22.598], [3.714, 0.848, 22.592], [2.348, 7.844, 21.118], [6.155, 0.842, 22.642], [3.147, 5.05, 17.378], [9.965, 1.062, 18.286], [7.264, 4.308, 19.111], [3.195, 0.652, 17.228], [7.328, 5.78, 16.994], [8.962, 0.849, 22.593], [3.928, 1.307, 15.513], [4.658, 8.003, 15.691], [10.262, 6.094, 22.226], [1.367, 7.883, 19.145], [2.348, 4.346, 21.123], [5.013, 9.593, 22.22], [6.479, 2.597, 20.834], [1.234, 9.595, 20.839], [8.464, 4.463, 15.826], [2.458, 4.334, 15.66], [6.159, 4.342, 22.652], [7.98, 5.856, 12.348], [9.007, 2.6, 20.64], [5.011, 6.093, 22.228], [2.345, 0.847, 21.121], [3.758, 2.603, 20.642], [0.386, 6.137, 18.687], [7.6, 7.844, 21.122], [8.572, 0.636, 16.875], [1.229, 6.094, 20.832], [4.86, 1.145, 18.367], [10.364, 4.081, 17.589], [9.346, 7.057, 18.125], [0.688, 2.552, 18.722], [8.966, 4.352, 22.598], [3.761, 9.592, 20.636], [1.228, 2.595, 20.831], [1.79, 9.781, 16.939], [4.484, 6.543, 17.306], [7.335, 0.833, 18.97], [8.8, 8.522, 14.521], [6.306, 2.632, 18.449], [6.503, 7.585, 15.397], [10.261, 9.594, 22.228], [6.112, 5.914, 18.476], [0.91, 7.843, 22.648], [0.904, 0.847, 22.65], [5.01, 2.595, 22.227], [2.017, 4.363, 19.01], [0.909, 4.343, 22.649], [10.067, 3.438, 15.046], [3.718, 7.846, 22.591], [5.951, 9.778, 18.512], [10.259, 2.596, 22.225], [8.328, 7.708, 16.45], [1.71, 2.268, 17.018], [0.608, 9.625, 18.436], [6.484, 9.594, 20.829], [9.008, 6.097, 20.64], [1.985, 8.192, 12.292], [6.642, 7.862, 18.912], [9.404, 0.2, 10.892], [7.562, 6.973, 13.871], [3.359, 5.024, 14.212], [7.707, 2.543, 10.146], [9.887, 2.179, 13.76], [9.328, 0.619, 14.925], [5.447, 1.116, 13.324], [0.76, 6.719, 15.513], [0.931, 3.559, 16.075], [9.395, 6.223, 15.534], [3.337, 7.164, 12.753], [7.505, 2.709, 12.763]]}, "structure_after_r2SCAN": {"cell_angstrom": [10.5, 10.5, 28.0], "elements": "Si Si O O Si O O Si O Si Si Si O O O O Si Si O O O O Si O O O O O Si O Si O O O O O Si O Si O Si O O O O O O O O O Si O Si Si Si Si O Si O O O O O Si Si O O O O O O Si O O O O O O Hf O O O O O Hf O O Hf O Hf O O Hf O O O Hf Hf O Hf Hf O O Hf O O O O Hf Hf O Hf Hf Hf O O O O Hf O O O O O O O Hf O Hf Hf O O Hf O O O O Hf Hf Hf O Hf O O O O Li Li Li Li Li O O Li Al O Al O", "tags": "10011110111001011101001010100101101010011100011111101000111000010011101011221221211222222111112112122221121222212121111222111111212221212121112211111111111111", "positions_angstrom": [[7.058, 4.376, 12.587], [10.06, 7.42, 6.446], [2.42, 7.739, 7.585], [3.701, 7.814, 9.771], [9.103, 9.942, 13.752], [0.747, 3.48, 9.623], [5.408, 4.528, 12.564], [6.4, 3.985, 6.993], [5.699, 9.215, 10.195], [2.343, 1.775, 12.02], [6.853, 1.266, 12.54], [7.18, 6.887, 6.14], [9.618, 8.591, 7.498], [4.339, 9.468, 14.287], [2.889, 2.609, 8.509], [0.684, 9.491, 10.181], [10.435, 3.145, 10.989], [7.239, 5.275, 9.587], [6.654, 5.325, 6.05], [10.064, 4.615, 11.584], [2.307, 5.9, 5.789], [6.117, 7.909, 5.409], [4.062, 4.377, 11.669], [0.992, 3.598, 6.983], [3.451, 2.919, 11.975], [8.722, 7.001, 5.58], [10.102, 7.355, 11.489], [6.251, 1.048, 8.556], [8.091, 9.01, 7.863], [3.044, 5.493, 12.206], [3.432, 8.661, 8.435], [2.284, 0.958, 10.625], [3.465, 6.893, 14.45], [0.709, 1.144, 8.43], [7.1, 4.171, 10.768], [4.889, 4.062, 7.562], [9.254, 5.991, 11.299], [2.571, 5.163, 8.263], [4.986, 8.916, 6.034], [4.936, 7.463, 12.001], [1.587, 0.149, 9.426], [10.259, 9.772, 12.547], [0.806, 8.001, 5.542], [0.138, 6.085, 7.207], [6.625, 2.439, 6.412], [7.869, 0.043, 12.844], [6.684, 1.07, 10.914], [7.356, 4.613, 14.228], [9.322, 2.063, 10.678], [8.686, 6.002, 9.764], [5.187, 7.661, 10.45], [2.778, 10.134, 8.428], [0.589, 8.647, 11.653], [1.266, 2.675, 8.318], [3.678, 4.028, 8.629], [6.469, 0.862, 6.932], [4.304, 4.365, 10.064], [4.149, 0.529, 14.048], [2.761, 0.779, 13.198], [7.447, 4.266, 8.192], [7.717, 10.283, 6.876], [4.834, 8.659, 7.641], [3.55, 8.438, 5.348], [6.579, 10.464, 9.768], [1.484, 5.181, 7.037], [7.299, 7.582, 7.626], [0.868, 2.465, 12.202], [7.996, 9.703, 9.351], [9.633, 9.363, 16.99], [5.354, 0.035, 6.007], [6.096, 6.473, 9.742], [2.321, 7.546, 5.97], [4.481, 9.347, 17.194], [7.681, 2.59, 16.728], [3.898, 4.344, 22.43], [6.344, 7.839, 22.478], [2.075, 0.809, 18.899], [6.663, 6.087, 20.666], [7.78, 0.839, 20.946], [1.668, 6.244, 16.972], [3.942, 6.084, 20.469], [7.153, 9.831, 16.721], [5.02, 4.097, 17.896], [9.197, 9.586, 20.469], [7.781, 4.338, 20.952], [9.151, 7.839, 22.426], [3.897, 0.84, 22.421], [2.532, 7.836, 20.947], [6.338, 0.834, 22.47], [3.258, 5.017, 17.214], [10.079, 1.04, 18.167], [7.374, 4.305, 18.957], [3.28, 0.623, 17.123], [7.447, 5.816, 16.901], [9.145, 0.841, 22.422], [4.01, 1.326, 15.431], [4.685, 8.0, 15.612], [10.445, 6.086, 22.055], [1.528, 7.881, 18.984], [2.532, 4.338, 20.952], [5.197, 9.584, 22.049], [6.662, 2.589, 20.663], [1.417, 9.587, 20.668], [8.564, 4.495, 15.732], [2.56, 4.272, 15.521], [6.342, 4.334, 22.481], [7.95, 5.891, 12.287], [9.191, 2.592, 20.469], [5.194, 6.085, 22.057], [2.528, 0.839, 20.95], [3.942, 2.595, 20.471], [0.526, 6.152, 18.549], [7.783, 7.836, 20.951], [8.641, 0.656, 16.785], [1.413, 6.086, 20.66], [4.972, 1.132, 18.235], [10.458, 4.064, 17.464], [9.514, 7.117, 17.997], [0.788, 2.536, 18.584], [9.149, 4.344, 22.427], [3.945, 9.584, 20.465], [1.412, 2.587, 20.66], [1.868, 9.757, 16.788], [4.57, 6.539, 17.203], [7.467, 0.834, 18.805], [8.799, 8.544, 14.414], [6.402, 2.643, 18.311], [6.524, 7.592, 15.314], [10.444, 9.586, 22.056], [6.204, 5.917, 18.352], [1.094, 7.834, 22.477], [1.088, 0.839, 22.479], [5.194, 2.587, 22.056], [2.161, 4.342, 18.848], [1.092, 4.335, 22.477], [10.144, 3.479, 14.914], [3.901, 7.838, 22.42], [6.055, 9.785, 18.373], [10.443, 2.587, 22.054], [8.391, 7.732, 16.351], [1.763, 2.225, 16.863], [0.685, 9.596, 18.276], [6.668, 9.585, 20.658], [9.191, 6.089, 20.469], [1.987, 8.214, 12.246], [6.786, 7.865, 18.733], [9.394, 0.222, 10.857], [7.526, 7.045, 13.773], [3.384, 5.045, 14.111], [7.665, 2.558, 10.068], [9.871, 2.197, 13.685], [9.376, 0.647, 14.817], [5.424, 1.119, 13.216], [0.849, 6.747, 15.376], [1.014, 3.545, 15.94], [9.475, 6.26, 15.419], [3.338, 7.193, 12.714], [7.507, 2.72, 12.737]]}, "run_times": ["melt and quench of 2 cells with the learned potential PET-MAD, 64 runs (158 atoms): 1,994 to 8,509 s each on 4 vCPUs (AMD EPYC, Intel Xeon).", "r²SCAN relaxation, 126 runs (158 atoms): 89 to 1,089 s each on 16 vCPUs (AMD EPYC, Intel Xeon).", "HSE06 single point, 4 runs (158 atoms): 384 to 628 s each on 16 vCPUs (AMD EPYC, Intel Xeon)."]}